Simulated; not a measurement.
{"formula": "AmCd3P3", "space_group": "P6_3/mmc", "property": "magnetic ground state among collinear orders", "method": {"name": "r²SCAN", "program": "dft", "known_error": "On compounds of Ce, Yb and the actinides in our tests, it told rightly whether a magnet has a net moment or is an antiferromagnet in 29 of 41, and gave moments to 30 of 43 that have no magnetic order."}, "notes": ["The moments are spins alone, and a site's is that within a sphere whose radius is about 0.4 of its atom's shortest bond.", "A label such as P2 counts that element's sites, in the structure's order.", "The values with spin–orbit coupling rest on a further run, with no atom moved and the spins started along c. All the others leave it out.", "Nearly all the compounds of Am from which the hull is built are copies of like elements' compounds, so a missing competing phase is likelier than usual.", "A partly filled 5f shell has several states in r²SCAN, and a calculation can end in one that is up to 0.1 eV per atom above the lowest, with another gap and another ranking of the magnetic orders. In our tests, r²SCAN's volumes for metals with moments on americium ran from 4 to 15% too large. In our tests against measurement, r²SCAN bound trivalent americium too weakly, by about 0.8 eV for each Am atom, and tetravalent by 0.4. So it can make americium divalent where it really isn't.", "The moments on americium are the spins alone, without the orbital moment. In trivalent americium, the usual kind, the orbital moment cancels the spin, so americium may really have no moment.", "DFT can miss strong correlation in the 5f bands of americium, so the real states at the Fermi level may be quite different.", "r²SCAN can give a metal moments that are too large, or that the real one lacks, and can choose the wrong order."], "caution": "Some of these results are doubtful; see the notes after them.", "structure": {"cell": {"a": 4.274, "c": 20.751}, "sites": [["Am", "2a", 0, 0, 0], ["Cd", "2c", "1/3", "2/3", 0.25], ["Cd", "4f", "1/3", "2/3", 0.6243], ["P", "2d", "1/3", "2/3", 0.75], ["P", "4f", "1/3", "2/3", 0.0754]], "relaxed_in": "r²SCAN", "starting_structure": "a guess, made by putting other elements into another crystal's structure, with its cell estimated from like compounds, by learned potentials and a fit to DFT's volumes"}, "values": {"magnetic_order": "antiferromagnetic", "kind_of_order_is_decided_in_this_method": false, "net_moment_μB_per_formula_unit": 0.0, "site_moments_μB": {"Am": [6.11, -6.11], "P2": [0.13, -0.13]}, "with_spin_orbit": {"sizes_of_spin_moments_μB": {"Am": 5.87}}, "without_it_on_the_same_k_points": {"sizes_of_spin_moments_μB": {"Am": 6.11}}, "list_of_orders": [{"order": "the ground state's order (spins opposed in none of the Am–Am pairs at 4.27 Å and all at 10.38 Å)", "energy_meV_per_magnetic_atom": -0.2}, {"order": "spins opposed in none of the Am–Am pairs at 4.27 Å and half at 10.38 Å", "energy_meV_per_magnetic_atom": -0.2}, {"order": "parallel spins", "energy_meV_per_magnetic_atom": 0}, {"order": "spins opposed in 1/3 of the Am–Am pairs at 4.27 Å and none at 10.38 Å", "energy_meV_per_magnetic_atom": 52}]}, "ground_state": {"method": "r²SCAN", "program": "dft", "energy_above_hull_meV_per_atom": 2}, "notes_on_the_results": {"notes": ["By their coarse meshes of k-points, the list's energies can be several meV off.", "The magnetic order is undecided, since the lowest states are too close to rank with confidence. One of them has a net moment of 6.1 μB per formula unit, and the values are for another. Spins are parallel out to 8.55 Å, and opposed in all of the Am–Am pairs at 10.38 Å and in all at 11.22 Å. The spins form alternating (001) layers, 10.4 Å apart.", "This is the lowest state found from eight collinear starts. The list's distances and energies, per Am, are from rougher runs with fewer k-points, on the structure relaxed from parallel spins. With the full k-points, and relaxed only where that promised a gain, this state lies 0.9 meV per Am below parallel spins. Relaxing this order promised next to no gain, so its structure is the one to which the parallel start relaxed. The list leaves out further states, from +88 up."]}}